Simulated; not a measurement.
{"formula": "Sr3Au3Zn2", "space_group": "Cmcm", "property": "orbital make-up of the electronic states", "method": {"name": "r²SCAN, with Löwdin's projections of the states", "program": "our DFT code", "known_error": "In our tests on 61 crystals, our DFT code and VASP agreed within 0.05 eV on a centre and 1 point on a share nine times in ten, but another choice of orbitals often changes a share by 10 to 60% of itself, and typically moves a centre by 0.1 eV, or by 0.3 for an early metal's d and 0.7 for a metal's p."}, "notes": ["Our DFT code projects the states on free atoms' orbitals, made orthogonal by Löwdin's method, and our own script averages over energy, so counts and shares are approximate.", "A shell's centre is the mean energy of the middle 80% of its filled states, over all its element's atoms, and its marks are the means around their 10% and 90% points. Its count includes its share of the bonds, so a formally empty shell has one too.", "In our tests against measurement (in arXiv:1505.05245 and arXiv:2007.11150), r²SCAN put the d states of Zn and Cd 1.6 to 3.2 eV too high.", "Energies are from the Fermi level, and states are counted down to −12 eV, or −17 for Zn 3d. A shell may have gaps between its marks, so its centre is a mean and needn't be a level. Weight in a distant band can pull a mark far out, and the centre too.", "Densities of states are of both spins, and are converged to about 5%, except beside narrow peaks and in dips. Those at the Fermi level are averaged over about 0.1 eV, so beside a steep edge they take in its tail.", "The empty d shell of Sr is projected on for the shares, and not for the counts.", "The d shell of Sr is wide enough to take in part of the neighbours' states, so its weight at the Fermi level can be too high.", "These states are calculated without spin–orbit coupling, which would split Au 5d."], "caution": "Some of these results are doubtful; see the notes after them.", "values": {"filled_shells": {"Au 5d": {"electrons_per_atom": 9.8, "centre_eV": -4.74, "lower_mark_eV": -5.5, "upper_mark_eV": -4.1}, "Zn 3d": {"electrons_per_atom": 10.0, "centre_eV": -7.56, "lower_mark_eV": -7.7, "upper_mark_eV": -7.2}}, "states_at_the_fermi_level_per_eV_per_atom": 0.54, "mean_states_per_eV_per_atom_in_ranges_from_the_fermi_level": {"−1.5 to 0 eV": 0.34, "−0.3 to 0 eV": 0.45, "0 to 0.3 eV": 0.58, "0 to 1.5 eV": 0.6}, "shares_at_the_fermi_level_percent": {"Sr 4d": 44, "Au 5d": 3, "the rest": 53}, "states_at_the_fermi_level_per_eV_per_atom_of_its_element": {"Sr 4d": 0.63, "Au 5d": 0.045, "Zn 3d": 0.005}}, "structure": {"cell": {"a": 4.591, "b": 11.319, "c": 15.585}, "sites": [["Sr", "4c", 0, 0.1232, 0.25], ["Sr", "8f", 0, 0.4108, 0.1044], ["Au", "4c", 0, 0.8224, 0.25], ["Au", "8f", 0, 0.1216, 0.0416], ["Zn", "8f", 0, 0.2902, 0.5954]], "relaxed_in": "r²SCAN", "starting_structure": "a guess, made by putting other elements into a known structure and scaling its cell"}, "ground_state": {"method": "r²SCAN", "program": "our DFT code", "energy_above_hull_meV_per_atom": 15, "magnetic_order": "none"}, "notes_on_the_results": {"notes": ["Within 1.5 eV of the Fermi level the density of states, per eV and atom and averaged over about 0.1 eV, is highest (0.73) at +0.55 eV. Within 1.5 eV of the Fermi level it is lowest (0.22) at −1.25 eV.", "The rest of the states lies in shells that aren't named, such as most elements' outer s, or in no orbital, as between the atoms. At the Fermi level it is so large that the named shells are a poor description. Most metals' empty p shells aren't projected on, so their neighbours' counts and shares take in part of that weight.", "The remaining notes are on the crystal's structure and ground state.", "The crystal's relaxation moved far from the starting structure."]}, "run_times": {"this_property": ["Our DFT code, r²SCAN single point with density of states, 2 runs (16 atoms, 192 k-points, 1,280-point k-mesh for the density of states): 2.2 to 2.9 min each on 16 vCPUs (Intel Xeon).", "Of these, the runs added for the analysis of the shells (methods run: r²SCAN) used 46 vCPU-minutes.", "Of these, the runs added for the analysis of the Fermi level (methods run: r²SCAN) used 35 vCPU-minutes.", "A calculation may also rest on runs that weren't added for it."]}}